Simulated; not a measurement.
{"formula": "NdPtSb", "space_group": "P6_3mc", "property": "plasma frequency and Fermi velocity", "method": {"name": "r²SCAN", "program": "Our DFT code and BoltzTraP2 26.3.1", "known_error": "In our tests on 28 metals, its plasma frequencies missed the measured ones by 13% in the median and were mostly too high, most of all in the magnets Fe and FeSn, at 1.7 and 2.6 times the measured."}, "notes": ["BoltzTraP2 interpolated the bands from 264 irreducible k-points. The sums over the Fermi surface are at 300 K, without spin–orbit coupling. The plasma frequency is Drude's, unscreened. All electrons are taken to have one mean free path λ, which isn't calculated. Correlations that make electrons heavier are left out.", "The remaining notes are on the crystal's structure and ground state.", "A real form can lie above another if it is made at high pressure or temperature. DFT can also misrank two forms, as r²SCAN puts rutile above anatase, and hcp Co above bcc.", "Nd is calculated as trivalent, with its 4f electrons held in the core, so their moment and levels are left out. Its PAW file is pslibrary's, regenerated with an added f projector that was set by agreement with VASP.", "The ground state's values with spin–orbit coupling are our DFT code's without it, plus the changes that VASP finds in r²SCAN, since our DFT code can't add it with our PAW files that hold 4f electrons in the core."], "structure": {"cell": {"a": 4.536, "c": 8.215}, "sites": [["Nd", "2a", 0, 0, 0], ["Pt", "2b", "1/3", "2/3", 0.2115], ["Sb", "2b", "1/3", "2/3", 0.7597]], "relaxed_in": "r²SCAN", "starting_structure": "a calculated one from the Materials Project"}, "values": {"plasma_frequency_eV": 2.16, "rms_fermi_velocity_1e5_m_per_s": 4.19, "resistivity_times_mean_free_path_1e-16_ohm_m2": 50.5, "lowest_plasma_frequency_eV": 1.47, "highest_plasma_frequency_eV": 2.43, "resistivity_times_mean_free_path_along_best_axis_1e-16_ohm_m2": 42.3, "resistivity_times_mean_free_path_along_worst_axis_1e-16_ohm_m2": 81.9}, "ground_state": {"method": "r²SCAN", "program": "our DFT code", "energy_above_hull_meV_per_atom": 38, "magnetic_order_without_4f_moments": "none"}, "notes_on_the_results": {"notes": ["The plasma frequency is 2.43 eV in the ab plane and 1.47 along c, with a root mean square of 2.16. On their own k-mesh, these sums have 0.25 states per eV and atom at the Fermi level.", "The resistivity times λ is 42.3 × 10⁻¹⁶ Ω m² in the ab plane and 81.9 along c, with a harmonic mean of 50.5.", "The remaining notes are on the crystal's structure and ground state.", "The crystal lies 38 meV per atom above another structure of this formula, one built by analogy with a form of GdPtSb, in space group F-43m."]}, "run_times": {"this_property": ["Our DFT code, r²SCAN single point with band energies, 2 runs (6 atoms, 405 k-points): 18 s (bands at 56 k-points) and 29 s (bands at 135 k-points) on 4 vCPUs (AMD EPYC).", "Our DFT code, r²SCAN single point with band energies, 3 runs (6 atoms, 405 k-points): from 12 s to 15 s (both of those: bands at 320 k-points) on 16 vCPUs (AMD EPYC), summing to 39 s.", "BoltzTraP2, band interpolation and Boltzmann transport, 3 runs (6 atoms, 6 bands): from 4 s (264 irreducible k-points) to 6 s (135 irreducible k-points) on 4 vCPUs (AMD EPYC), summing to 16 s.", "Together these used 15 vCPU-minutes."]}}